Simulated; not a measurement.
{"material": "amorphous La₂O₃", "defect": "interstitial N", "method": "These results are calculated by density functional theory, in the hybrid HSE06 unless a key names another functional. The film is modelled by 6 periodic cells, with no surface, which were chosen from 9 for a low energy and a wide gap. First the learned potential PET-MAD-S 1.6 quenched them from the melt at about 400 K/ps, with springs to keep hot anions from pairing. r²SCAN then aged each by keeping whichever of over 100 local disturbances lowered it, and r²SCAN+rVV10 relaxed it to zero stress. Plain r²SCAN then relaxed its atoms once more. Each site is a random hollow of a cell. The film only relaxes about the defect, and isn't melted or annealed with it, so an impurity that was there during growth may be bonded otherwise. The search can move the defect by a bond or more, and to another place at each charge. Our plane-wave PAW DFT code relaxed each charge at fixed volume and spin, first in r²SCAN (500 eV) from distorted starts and from the neighbouring charges' structures, and then in HSE06 (450 eV) from the best of those, at Γ. Spin–orbit coupling and zero-point motion are left out. Charged cells have Kumagai and Oba's correction, and vertical levels that of Gake et al., both in our own code, with the film's dielectric constants from perturbation theory in r²SCAN, at Γ in one to three of its cells.", "known_error": "In our tests, mostly on vacancies, H and main-group guests in oxides and nitrides, a site's thermodynamic level in HSE06 moved by 0.05 eV in VASP at the same structures (root mean square), by 0.2 in a cell four times as large, and by 0.2 with 60% more starts, which moved a mean of six sites by 0.1. Most hardly moved, and a few by 1 eV or more. Those starts moved HSE06's vertical levels by 0.4 eV, and formation energies in both HSE06 and r²SCAN by 0.2, apart from two sites in Si₃N₄. Where we compared them, HSE06's gaps of such cells lay from about 1.5 eV under measured ones (SiO₂ and AlN) to about 1 over (Nb₂O₅), so whether a level near an edge is in a real film's gap isn't settled.", "check_against_measurements": "In HSE06, eleven vertical levels in amorphous oxides were 0.9 eV from measured absorption, photoemission and detrapping energies (root mean square), which misses our bar of 0.6, though an absorption also has the attraction that these leave out. The error in a change was 1.2 eV, against 2.1 for predicting none. HSE06's thermodynamic levels in two silicate glasses failed against redox potentials in melts: under 80% of pairs were in order, and changes were worse than predicting none. A melt compensates each charge and these cells don't, and the errors follow the defect's charge, by about 1 eV for each unit.", "definitions": "A level is the Fermi level at which two relaxed charges are equal in energy, whatever barrier lies between them. A vertical level keeps the atoms of its first charge, and has no attraction between electron and hole. Each method's edges are its own highest filled and lowest empty levels of the same cell with nothing added. They can be tail states, and they and the film's own traps can lie on the miscoordinated atoms that a fast quench leaves. U is the level at which a charge gains an electron less that at which it loses one. It is given only at sites where every carrier is on or beside the defect, so its mean needn't be the difference of the mean levels. A carrier counts as spread if under about half of it lies in a sphere of 15 atoms' volume. So small a cell can't hold a shallow, hydrogen-like state. A state with no unpaired electron is spin-restricted. Each method has its own state of each charge, which is the lowest that it found, except that one with a spread carrier has to be 0.7 eV lower to count, and one with a carrier trapped elsewhere 0.5 eV. Charges that weren't tried can be lower, as the film itself can trap further carriers. A bond is any contact within 0.45 Å of the covalent radii's sum that no third atom bridges at over 80°. Formation energies have the Fermi level at the method's own valence edge, and exchange atoms with N₂ molecules. They leave out what the glass itself gained, where undoing the defect shows a gain. An atom's spin or share is that in its Voronoi cell.", "charges_tried": ["+1", "0", "−1", "−2", "−3"], "site": "1 of 6", "place_angstrom": [1.95, 10.77, 6.2], "the_host_cells_atoms_by_number_of_bonds_in_r2scan": {"La": {"5": 2, "6": 22, "7": 17, "8": 1}, "O": {"3": 2, "4": 44, "5": 15, "6": 2}}, "structure_before_relaxing_made_from_the_r2scan_host": {"lattice_angstrom": [[12.027, 0.23, 0.23], [0.225, 12.414, -0.317], [0.245, -0.328, 12.133]], "positions_angstrom": {"La1": [8.21, 11.82, 6.51], "La2": [6.06, 0.1, 10.28], "La3": [2.31, 11.12, 9.7], "La4": [4.23, 10.18, 3.52], "La5": [5.82, 3.58, 11.82], "La6": [10.24, 11.91, 10.28], "La7": [8.06, 4.83, 2.61], "La8": [2.68, 5.59, 10.48], "La9": [1.64, 2.22, 10.28], "La10": [10.46, 7.85, 5.32], "La11": [8.44, 8.94, 8.68], "La12": [3.69, 0.41, 1.14], "La13": [8.68, 6.9, 11.78], "La14": [6.08, 7.59, 5.55], "La15": [1.89, 1.33, 4.78], "La16": [4.69, 2.47, 7.89], "La17": [1.86, 6.72, 3.96], "La18": [10.92, 2.04, 8.06], "La19": [7.89, 3.05, 5.91], "La20": [10.48, 9.98, 0.78], "La21": [12.02, 8.44, 9.94], "La22": [5.65, 0.74, 4.33], "La23": [10.21, 0.74, 4.25], "La24": [6.44, 10.21, 0.36], "La25": [6.69, 5.4, 8.74], "La26": [4.8, 11.11, 6.89], "La27": [12.77, 10.44, 3.64], "La28": [10.15, 3.08, 11.61], "La29": [5.02, 7.0, 1.94], "La30": [11.16, 4.2, 4.68], "La31": [8.05, 9.98, 3.64], "La32": [2.45, 8.18, 7.1], "La33": [12.13, 0.87, 1.32], "La34": [2.09, 3.74, 1.67], "La35": [11.43, 6.48, 1.63], "La36": [10.75, 5.68, 8.29], "La37": [7.64, 1.15, 1.41], "La38": [1.79, 4.49, 6.97], "La39": [4.96, 8.41, 9.93], "La40": [-0.36, 10.62, 6.63], "La41": [4.68, 4.27, 4.52], "La42": [2.13, 8.89, 0.52], "O43": [6.67, 15.31, 3.55], "O44": [10.18, 0.83, 12.66], "O45": [6.18, 3.08, 9.66], "O46": [8.02, 11.68, 11.45], "O47": [12.71, 5.19, 3.24], "O48": [3.74, 9.72, 8.36], "O49": [10.08, 10.51, 5.04], "O50": [8.19, 8.41, 5.53], "O51": [3.61, -0.27, 5.23], "O52": [4.93, 5.98, 10.16], "O53": [11.24, 11.61, 2.31], "O54": [4.13, 9.05, 5.65], "O55": [0.99, 9.72, 8.24], "O56": [7.79, 3.27, 0.75], "O57": [0.81, 8.76, 5.38], "O58": [8.37, 9.17, 1.33], "O59": [9.26, 3.05, 3.93], "O60": [9.66, 4.15, 6.99], "O61": [2.84, 3.67, 8.86], "O62": [6.36, 1.2, 6.61], "O63": [0.34, 0.31, 9.21], "O64": [3.15, 6.08, 5.79], "O65": [12.26, -0.14, 5.5], "O66": [0.18, 1.83, 3.12], "O67": [6.65, 5.93, 0.74], "O68": [6.82, 10.91, 8.23], "O69": [5.76, 1.3, 12.34], "O70": [12.46, 2.97, 6.36], "O71": [11.65, 3.73, 9.54], "O72": [9.92, 6.11, 3.69], "O73": [10.47, 8.05, 7.76], "O74": [12.19, 3.25, 0.33], "O75": [6.25, 5.93, 3.83], "O76": [5.4, -0.7, 2.39], "O77": [9.75, 11.13, 8.1], "O78": [3.37, 2.08, 2.91], "O79": [2.57, 8.07, 10.4], "O80": [2.37, 11.26, 1.96], "O81": [3.37, 2.91, 5.96], "O82": [1.17, 6.3, 8.57], "O83": [11.95, 6.03, 6.03], "O84": [6.0, 8.74, 3.21], "O85": [3.52, 5.35, 2.78], "O86": [7.18, 8.46, 10.69], "O87": [1.92, 6.2, 12.65], "O88": [3.96, 0.41, 8.9], "O89": [8.23, 12.45, 3.33], "O90": [9.57, 5.42, 0.74], "O91": [2.79, 8.46, 2.81], "O92": [9.47, 1.61, 9.86], "O93": [2.41, 12.83, 11.41], "O94": [6.44, 10.93, 5.06], "O95": [6.06, 4.38, 6.74], "O96": [6.32, 7.57, 7.95], "O97": [8.83, 6.16, 9.56], "O98": [11.71, 8.67, 2.54], "O99": [3.4, 3.55, 11.76], "O100": [4.47, 8.76, 0.38], "O101": [9.95, 9.49, 10.46], "O102": [0.57, 10.22, 11.31], "O103": [11.13, 7.52, 11.95], "O104": [4.73, -1.43, 11.38], "O105": [9.4, 1.2, 6.42], "N106": [1.95, 10.77, 6.2]}}, "gap_in_hse06_ev": 4.92, "gap_in_r2scan_ev": 3.86, "levels": [{"charges": "+1/0", "above_valence_edge_in_hse06_ev": 1.64, "below_conduction_edge_in_hse06_ev": 3.29, "above_valence_edge_in_r2scan_ev": 0.84}, {"charges": "0/−1", "above_valence_edge_in_hse06_ev": 2.48, "below_conduction_edge_in_hse06_ev": 2.44, "above_valence_edge_in_r2scan_ev": 1.64}, {"charges": "−1/−2", "above_valence_edge_in_hse06_ev": 3.17, "below_conduction_edge_in_hse06_ev": 1.75, "above_valence_edge_in_r2scan_ev": 2.33}, {"charges": "−2/−3", "above_valence_edge_in_hse06_ev": 2.4, "below_conduction_edge_in_hse06_ev": 2.52, "above_valence_edge_in_r2scan_ev": 1.6}, {"charges": "−1/−3", "above_valence_edge_in_hse06_ev": 2.78, "below_conduction_edge_in_hse06_ev": 2.14, "above_valence_edge_in_r2scan_ev": 1.96}], "vertical_levels": [{"from_charge": "0", "to_charge": "+1", "above_valence_edge_in_hse06_ev": 0.72, "below_conduction_edge_in_hse06_ev": 4.2}, {"from_charge": "0", "to_charge": "−1", "above_valence_edge_in_hse06_ev": 3.9, "below_conduction_edge_in_hse06_ev": 1.02}, {"from_charge": "−1", "to_charge": "0", "above_valence_edge_in_hse06_ev": 1.13, "below_conduction_edge_in_hse06_ev": 3.79}, {"from_charge": "−2", "to_charge": "−1", "above_valence_edge_in_hse06_ev": 0.76, "below_conduction_edge_in_hse06_ev": 4.16}, {"from_charge": "−2", "to_charge": "−3", "above_valence_edge_in_hse06_ev": 3.85, "below_conduction_edge_in_hse06_ev": 1.07}, {"from_charge": "−3", "to_charge": "−2", "above_valence_edge_in_hse06_ev": 1.23, "below_conduction_edge_in_hse06_ev": 3.69}], "u_by_charge_in_hse06_ev": {"0": 0.84, "−1": 0.69, "−2": -0.77}, "states_in_hse06": [{"charge": "+1", "unpaired_electrons": 0, "carriers": "on or beside the defect", "lowest_of_the_charges_tried_at_fermi_levels": "below 1.64 eV", "formation_energy_in_hse06_ev": 1.15, "formation_energy_in_r2scan_ev": 1.84, "correction_included_in_hse06_ev": 0.08, "bonds_of_the_added_N": "O at 1.44, O at 1.46, La at 2.43, La at 2.55 Å", "new_bonds_between_anions": ["O55–N106 at 1.46 Å", "O63–N106 at 1.44 Å"], "other_minima": [{"uncorrected_energy_over_this_in_hse06_ev": 0.3, "unpaired_electrons": 0}, {"uncorrected_energy_over_this_in_hse06_ev": 0.5, "unpaired_electrons": 0}], "unpaired_electrons_tried_in_either_method": [0, 2], "starts": {"HSE06": 3, "r²SCAN": 24}, "largest_force_ev_per_angstrom": 0.038, "relaxed_positions_of_atoms_that_moved_over_0.15_angstrom": {"La3": [2.57, 11.09, 9.95], "La10": [10.47, 7.72, 5.13], "La21": [12.11, 8.54, 10.03], "La40": [-0.54, 10.46, 6.52], "O49": [9.82, 10.75, 5.07], "O50": [8.26, 8.31, 5.33], "O55": [0.67, 10.31, 8.59], "O63": [0.33, 0.18, 9.34], "O65": [12.19, -0.26, 5.41], "O98": [11.58, 8.55, 2.75], "O102": [0.72, 10.04, 11.54], "N106": [1.09, 11.63, 8.1]}}, {"charge": "0", "unpaired_electrons": 1, "carriers": "on or beside the defect", "lowest_of_the_charges_tried_at_fermi_levels": "above 1.64 eV and below 2.48 eV", "formation_energy_in_hse06_ev": 2.79, "formation_energy_in_r2scan_ev": 2.68, "bonds_of_the_added_N": "O at 1.35, La at 2.52, La at 2.60, La at 2.66 Å", "new_bonds_between_anions": ["O63–N106 at 1.35 Å"], "atoms_with_most_spin": [{"atom": "N106", "spin": 0.68}, {"atom": "O63", "spin": 0.25, "from_the_added_atom_angstrom": 1.3, "bonds": "N at 1.35, La at 2.54, La at 2.58, La at 2.71 Å"}], "unpaired_electrons_tried_in_either_method": [1, 3], "starts": {"HSE06": 2, "r²SCAN": 29}, "largest_force_ev_per_angstrom": 0.041, "relaxed_positions_of_atoms_that_moved_over_0.15_angstrom": {"La6": [9.98, 11.93, 10.24], "La9": [1.74, 2.32, 10.35], "O63": [-0.15, -0.17, 9.03], "O102": [0.73, 10.01, 11.36], "N106": [1.19, 12.94, 8.44]}}, {"charge": "−1", "unpaired_electrons": 0, "carriers": "on or beside the defect", "lowest_of_the_charges_tried_at_fermi_levels": "above 2.48 eV and below 2.78 eV", "formation_energy_in_hse06_ev": 5.27, "formation_energy_in_r2scan_ev": 4.32, "correction_included_in_hse06_ev": 0.01, "bonds_of_the_added_N": "O at 1.48, La at 2.51, La at 2.64, La at 2.64, La at 2.71 Å", "new_bonds_between_anions": ["O63–N106 at 1.48 Å"], "unpaired_electrons_tried_in_either_method": [0, 2], "starts": {"HSE06": 2, "r²SCAN": 30}, "largest_force_ev_per_angstrom": 0.029, "relaxed_positions_of_atoms_that_moved_over_0.15_angstrom": {"La6": [10.01, 12.01, 10.19], "La10": [10.48, 7.95, 5.51], "La33": [12.03, 1.0, 1.25], "La40": [-0.15, 10.89, 6.75], "O49": [10.22, 10.49, 4.89], "O50": [8.22, 8.62, 5.65], "O63": [-0.16, -0.06, 9.32], "O72": [9.94, 6.28, 3.77], "O73": [10.31, 7.85, 7.91], "O77": [9.78, 11.05, 7.98], "O78": [3.22, 2.04, 2.82], "O79": [2.68, 7.94, 10.37], "O92": [9.36, 1.72, 9.77], "O97": [8.83, 5.61, 9.86], "O98": [11.89, 8.77, 2.24], "O102": [0.76, 9.92, 11.35], "O103": [10.96, 7.45, 11.87], "N106": [1.23, 12.75, 8.17]}}, {"charge": "−2", "unpaired_electrons": 1, "carriers": "on or beside the defect", "formation_energy_in_hse06_ev": 8.44, "formation_energy_in_r2scan_ev": 6.65, "correction_included_in_hse06_ev": 0.05, "bonds_of_the_added_N": "La at 2.40, La at 2.56, La at 2.57, La at 2.68, La at 2.73 Å", "atoms_with_most_spin": [{"atom": "N106", "spin": 0.81}, {"atom": "O57", "spin": 0.11, "from_the_added_atom_angstrom": 2.5, "bonds": "La at 2.31, La at 2.41, La at 2.47, La at 2.49 Å"}], "other_minima": [{"uncorrected_energy_over_this_in_hse06_ev": 0.11, "unpaired_electrons": 1}], "unpaired_electrons_tried_in_either_method": [1], "starts": {"HSE06": 2, "r²SCAN": 29}, "largest_force_ev_per_angstrom": 0.031, "relaxed_positions_of_atoms_that_moved_over_0.15_angstrom": {"La1": [8.29, 12.25, 6.78], "La2": [5.92, 0.22, 10.45], "La3": [2.25, 11.03, 9.82], "La4": [4.04, 10.0, 3.79], "La5": [5.73, 3.67, 11.98], "La10": [9.98, 7.21, 5.56], "La11": [8.43, 9.13, 8.71], "La12": [3.61, 0.26, 1.3], "La14": [6.12, 7.45, 5.71], "La17": [1.5, 7.02, 4.19], "La18": [11.2, 1.71, 7.94], "La19": [7.81, 3.35, 5.78], "La23": [10.05, 0.77, 4.31], "La25": [6.81, 5.29, 8.83], "La26": [4.91, 11.18, 7.03], "La27": [12.56, 10.54, 3.56], "La28": [10.02, 3.19, 11.34], "La29": [5.17, 7.05, 2.06], "La30": [11.28, 4.11, 4.5], "La31": [7.98, 10.1, 3.86], "La32": [2.7, 8.26, 7.27], "La33": [11.97, 1.13, 1.3], "La34": [2.18, 3.82, 1.52], "La36": [10.73, 5.48, 8.37], "La39": [5.07, 8.31, 10.06], "La40": [-0.39, 10.25, 6.41], "La41": [4.61, 4.24, 4.29], "La42": [2.21, 8.72, 0.58], "O44": [10.13, 1.01, 12.48], "O47": [12.89, 5.26, 3.23], "O48": [3.85, 9.8, 8.57], "O49": [9.7, 11.17, 5.15], "O50": [8.12, 8.53, 5.69], "O53": [11.09, 11.75, 2.2], "O54": [4.49, 9.07, 5.98], "O56": [7.74, 3.35, 0.61], "O57": [-0.41, 8.49, 4.75], "O58": [8.4, 9.24, 1.47], "O60": [9.22, 5.06, 6.67], "O62": [6.39, 1.5, 6.57], "O63": [0.39, 0.24, 9.37], "O64": [3.09, 6.17, 5.67], "O65": [12.07, -0.01, 5.73], "O67": [6.79, 6.02, 0.78], "O68": [6.92, 11.13, 8.4], "O69": [5.67, 1.32, 12.55], "O71": [11.66, 3.52, 9.39], "O72": [10.0, 6.01, 3.54], "O73": [10.32, 7.81, 8.09], "O75": [6.36, 5.84, 3.95], "O76": [5.23, -0.91, 2.58], "O77": [9.92, 11.12, 8.05], "O78": [3.17, 2.01, 2.91], "O79": [2.68, 7.96, 10.38], "O80": [2.37, 10.98, 2.12], "O83": [12.01, 5.89, 6.01], "O84": [5.98, 8.71, 3.53], "O85": [4.2, 4.85, 2.05], "O87": [1.88, 6.0, 12.49], "O89": [8.1, 12.55, 3.14], "O91": [3.05, 8.04, 2.74], "O92": [9.47, 1.5, 9.56], "O93": [2.34, 12.81, 11.56], "O94": [6.63, 11.25, 5.32], "O95": [5.97, 4.5, 6.83], "O96": [6.51, 7.52, 8.13], "O97": [8.97, 5.31, 9.95], "O98": [12.11, 8.81, 2.05], "O99": [3.32, 3.46, 11.57], "O100": [4.65, 8.67, 0.37], "O102": [0.67, 10.04, 11.28], "O103": [11.01, 7.45, 11.87], "O104": [4.72, -1.39, 11.57], "O105": [9.39, 1.7, 6.41], "N106": [1.86, 9.31, 5.29]}}, {"charge": "−3", "unpaired_electrons": 0, "lowest_of_the_charges_tried_at_fermi_levels": "above 2.78 eV", "formation_energy_in_hse06_ev": 10.83, "formation_energy_in_r2scan_ev": 8.25, "correction_included_in_hse06_ev": 0.26, "bonds_of_the_added_N": "La at 2.28, La at 2.42, La at 2.46, La at 2.53 Å", "other_minima": [{"uncorrected_energy_over_this_in_hse06_ev": 0.12, "unpaired_electrons": 0}], "unpaired_electrons_tried_in_either_method": [0], "starts": {"HSE06": 2, "r²SCAN": 13}, "largest_force_ev_per_angstrom": 0.017, "relaxed_positions_of_atoms_that_moved_over_0.15_angstrom": {"La1": [8.33, 12.56, 7.13], "La2": [5.88, 0.14, 10.49], "La3": [2.26, 11.02, 9.81], "La4": [4.21, 10.19, 3.76], "La8": [2.71, 5.5, 10.35], "La10": [10.07, 7.29, 5.48], "La11": [8.4, 9.13, 8.67], "La12": [3.64, 0.42, 1.34], "La14": [6.11, 7.47, 5.7], "La15": [1.94, 1.16, 4.7], "La18": [11.27, 1.7, 7.92], "La19": [7.82, 3.47, 5.73], "La22": [5.85, 0.69, 4.42], "La23": [10.07, 0.75, 4.35], "La24": [6.5, 10.22, 0.5], "La25": [6.83, 5.31, 8.66], "La26": [4.96, 11.1, 7.05], "La28": [10.02, 3.21, 11.37], "La29": [5.17, 7.11, 2.12], "La30": [11.23, 4.01, 4.49], "La31": [8.24, 10.11, 4.09], "La33": [11.98, 1.05, 1.36], "La34": [2.14, 3.88, 1.6], "La36": [10.6, 5.51, 8.37], "La39": [5.04, 8.27, 10.02], "La40": [-0.61, 10.16, 6.35], "La41": [4.59, 4.19, 4.42], "La42": [2.16, 8.66, 0.47], "O44": [10.14, 1.02, 12.47], "O48": [3.8, 9.78, 8.55], "O49": [9.54, 11.6, 5.5], "O50": [8.11, 8.49, 5.9], "O51": [3.77, -0.21, 5.44], "O52": [5.01, 5.84, 10.17], "O54": [4.38, 9.06, 5.87], "O56": [7.76, 3.33, 0.5], "O57": [-1.55, 9.07, 4.24], "O59": [9.26, 3.02, 3.7], "O60": [8.77, 5.27, 6.93], "O62": [6.48, 1.64, 6.53], "O63": [0.38, 0.28, 9.48], "O65": [12.11, -0.2, 5.65], "O68": [6.9, 11.11, 8.45], "O69": [5.69, 1.38, 12.5], "O70": [12.49, 2.84, 6.26], "O71": [11.6, 3.5, 9.33], "O72": [9.88, 5.92, 3.61], "O73": [10.36, 7.88, 8.07], "O74": [12.14, 3.39, 0.25], "O75": [6.34, 5.84, 3.94], "O76": [5.25, -0.8, 2.54], "O77": [9.82, 11.0, 8.16], "O78": [3.29, 2.25, 2.93], "O79": [2.65, 7.88, 10.34], "O80": [2.39, 11.61, 2.54], "O82": [1.01, 6.15, 8.62], "O83": [11.71, 5.65, 6.17], "O84": [6.06, 8.77, 3.51], "O87": [1.88, 6.0, 12.51], "O89": [8.2, 12.46, 3.09], "O91": [2.98, 8.46, 2.74], "O92": [9.38, 1.31, 9.38], "O93": [2.35, 12.83, 11.6], "O94": [6.68, 11.26, 5.39], "O95": [5.85, 4.49, 6.74], "O96": [6.38, 7.55, 8.11], "O97": [8.88, 5.29, 10.0], "O98": [12.16, 8.7, 2.02], "O100": [4.64, 8.64, 0.35], "O101": [10.03, 9.61, 10.57], "O102": [0.77, 9.98, 11.38], "O103": [10.98, 7.4, 11.85], "O104": [4.66, -1.38, 11.63], "O105": [9.5, 1.99, 6.41], "N106": [1.2, 8.71, 5.33]}}]}